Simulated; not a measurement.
{"material": "amorphous SiO₂/largely crystalline HfO₂ with an oxide layer of 50% Ge and 50% Ra", "family": "dipole layers between amorphous silica and largely crystalline hafnia", "design": {"dopant": "Ra", "codopant": "Ge", "share": 50}, "added_cations_1e14_per_cm2": {"Ge": 3.63, "Ra": 3.63}, "method": "Learned potentials made this structure. NEP89 quenched the two films, and PET-MAD relaxed them, and then, with every mass set to 25 u, melted the middle of the stack at 5000 K, held it at 3200 K for 4.5 ps, cooled it to 1400 K in 9 ps and then to 100 K, and relaxed it. r²SCAN at 500 eV (PAW, Γ point, dipole correction) then relaxed it for up to 12 steps, towards 0.12 eV/Å. Atoms tagged 0 stayed where the potentials put them, and those tagged 2 moved as one body. The undoped stacks' and crystalline oxides' values were calculated beforehand in the DFT code, with the same PAW files. A threshold shift is the vacuum step of a blank, which is the same stack with a layer of HfO₂, less this stack's.", "check_against_measurements": "This method missed its check: for six elements, differences between mean shifts were 0.32 V off, where 0.25 was allowed and predicting no change gives 0.44. That supports a large change's direction, and not its size. The other quantities are unchecked. No measured shift was compared for Ge. No measured shift was compared for Ra.", "limits": "There is no silicon channel, gate metal or fixed charge, and the layer was put at the interface by hand. The potentials have no explicit long-range electrostatics. PET-MAD's energies favour large dipoles more than r²SCAN's do, so it probably exaggerates differences between layers. The slab's free faces can set its gap. The melt's height is fixed by an assumed volume for each oxide, which the added thickness mostly repeats.", "note": "This is one small glass. Its step scatters from glass to glass by 0.6 to 1.2 V, depending on the layer, so only the mean of many is a prediction. A state's shares are as the DFT code divides it among the atoms, and another division would give other shares.", "zero_of_the_shifts": "The blank only adds HfO₂ to HfO₂, which should shift nothing, yet its vacuum step lies 0.26 ± 0.05 V from that of the stack with no layer, for an unknown cause. So the zero of these shifts is unsure by about that much, and those from the blank were mostly more negative than the measured ones.", "threshold_shift_of_all_cells_V": {"mean": -0.895, "standard_error": 0.082, "cells": 118, "mean_from_the_stack_with_no_layer": -0.644}, "r2SCAN": {"vacuum_step_hafnia_less_silica_eV": -0.35, "slab_gap_eV": 3.946, "highest_filled_state_shares": {"Si": 0.0, "O": 0.95, "Hf": 0.05, "Ra": 0.0, "Ge": 0.0}, "lowest_empty_state_shares": {"Si": 0.05, "O": 0.61, "Hf": 0.06, "Ra": 0.1, "Ge": 0.18}, "threshold_shift_V": -1.178, "largest_force_left_eV_per_angstrom": 0.726, "dopants": {"Ge": {"effective_coordination_number": 4.08, "oxygen_bond_angstrom": 1.783, "share_of_its_oxygens_on_Si": 0.27, "share_of_its_oxygens_on_Hf": 0.47}, "Ra": {"effective_coordination_number": 5.47, "oxygen_bond_angstrom": 2.749, "share_of_its_oxygens_on_Si": 0.28, "share_of_its_oxygens_on_Hf": 0.56}}, "Si_O_Si_bridges": 45, "oxygens_on_one_Si": 6, "O_O_bonds": 0}, "structure_from_the_learned_potentials": {"cell_angstrom": [10.5, 10.5, 30.0], "elements": "Si O O O O O O O O O Si O Si O O Si Si Si O O O O Si O O O O O Si O O Si O O O Si Si O O O O O O O O Si O Si O O Si Si Si O Si Si Si Si O O Si O O Si O O O Si O O Si O O O Hf Hf Hf O O Hf Hf O O O O Hf O O O Hf O O Hf O O O Hf O O Hf Hf Hf O Hf O O O O Hf O Hf O O O Hf Hf O O O O Hf O Hf O Hf O O O O Hf O O O O O O O Hf O O O O Hf Hf Ra O O Ge Ra O O O O Ge O O Ge O Ge Ra O O Ra O", "tags": "10111111100010110000100100100100111111000100100010111111100011001100011121121111111122221112121212122121122122222111212221212212122211211121122211111111111111111111", "positions_angstrom": [[7.853, 3.704, 13.334], [1.604, 3.578, 8.823], [9.022, 1.596, 9.852], [10.251, 3.602, 10.758], [7.515, 5.663, 12.166], [8.157, 9.783, 10.163], [7.466, 0.128, 12.752], [5.359, 4.97, 10.852], [5.664, 9.838, 10.921], [5.848, 6.997, 9.186], [1.526, 3.075, 7.29], [8.261, 9.441, 5.559], [9.438, 2.304, 11.221], [1.726, 1.472, 7.225], [9.727, 7.155, 12.185], [0.361, 7.766, 13.175], [8.939, 3.014, 6.205], [4.393, 4.19, 7.232], [9.164, 0.213, 7.682], [5.529, 4.785, 6.174], [3.901, 1.181, 10.516], [5.599, 0.946, 6.388], [9.341, 0.075, 6.064], [0.286, 9.386, 13.236], [7.541, 5.536, 7.743], [2.897, 3.779, 6.626], [4.98, 6.293, 13.171], [0.413, 10.182, 5.802], [8.28, 0.438, 9.002], [1.803, 7.295, 12.568], [4.138, 5.215, 8.465], [7.196, 8.347, 6.191], [1.433, 5.446, 10.705], [7.325, 8.173, 12.007], [1.332, 0.434, 10.195], [0.69, 0.476, 13.282], [1.707, 9.422, 9.642], [6.235, 4.009, 13.319], [1.435, 9.415, 8.042], [3.192, 10.084, 6.154], [8.231, 4.339, 5.502], [10.181, 1.367, 12.33], [5.116, 2.912, 7.928], [6.744, 0.899, 8.717], [8.388, 6.8, 9.943], [7.1, 5.345, 6.184], [7.702, 2.66, 7.229], [7.386, 6.855, 8.687], [3.195, 9.254, 10.274], [7.171, 6.848, 5.503], [1.264, 3.907, 10.352], [4.701, 5.985, 9.756], [2.403, 1.295, 11.138], [8.168, 2.986, 11.944], [4.43, 10.24, 9.982], [8.288, 6.944, 11.543], [7.168, 9.679, 11.448], [1.708, 10.411, 6.786], [7.702, 8.119, 7.721], [9.097, 1.572, 5.413], [5.876, 5.316, 12.357], [5.34, 0.604, 14.649], [4.488, 10.1, 8.383], [6.295, 1.896, 7.526], [1.083, 8.027, 10.188], [2.201, 0.658, 12.629], [5.653, 8.899, 6.209], [4.717, 10.113, 6.774], [10.487, 3.394, 6.716], [2.152, 2.884, 11.242], [2.005, 6.915, 10.986], [3.54, 6.804, 10.499], [4.685, 5.924, 24.586], [1.208, 0.705, 18.9], [5.099, 5.912, 19.286], [6.124, 9.427, 23.06], [10.3, 2.312, 19.474], [3.648, 9.388, 20.685], [3.776, 7.739, 18.78], [7.798, 0.611, 20.51], [2.458, 7.691, 20.478], [7.687, 0.38, 15.921], [6.381, 2.362, 20.788], [6.474, 5.853, 20.906], [2.243, 5.926, 24.535], [0.874, 2.426, 23.054], [9.936, 9.426, 24.586], [5.009, 0.677, 22.768], [1.129, 6.012, 20.724], [5.021, 2.493, 19.248], [8.964, 5.727, 20.127], [10.258, 7.676, 22.772], [5.147, 9.368, 19.276], [5.01, 7.675, 22.773], [3.076, 8.235, 15.96], [10.259, 4.177, 22.77], [10.331, 9.443, 19.367], [2.243, 2.426, 24.528], [6.347, 7.626, 19.092], [8.79, 4.174, 24.163], [6.127, 2.426, 23.065], [7.805, 4.068, 20.325], [9.936, 5.925, 24.586], [7.888, 7.49, 20.388], [3.654, 5.974, 20.675], [5.009, 4.174, 22.772], [2.285, 0.673, 22.573], [6.319, 4.255, 18.893], [0.875, 5.927, 23.06], [2.244, 9.429, 24.533], [3.537, 4.173, 24.161], [7.494, 2.428, 24.542], [7.537, 4.171, 22.579], [5.441, 2.087, 17.123], [2.404, 4.205, 20.407], [0.122, 6.121, 18.67], [7.537, 0.681, 22.579], [1.172, 2.401, 20.971], [7.536, 7.675, 22.578], [4.684, 9.425, 24.584], [3.537, 0.674, 24.158], [8.939, 2.357, 20.939], [6.124, 5.924, 23.062], [3.989, 0.674, 18.939], [3.538, 7.674, 24.162], [7.494, 9.429, 24.533], [6.354, 9.548, 20.909], [2.287, 4.177, 22.574], [1.116, 9.464, 20.947], [8.789, 7.675, 24.162], [9.938, 2.424, 24.583], [10.258, 0.675, 22.768], [1.835, 5.942, 17.47], [6.594, 0.52, 18.823], [4.685, 2.423, 24.587], [3.609, 2.442, 20.717], [9.211, 0.605, 18.943], [2.565, 0.68, 20.476], [7.494, 5.927, 24.535], [3.843, 4.141, 18.924], [8.803, 3.365, 18.61], [2.287, 7.675, 22.578], [0.874, 9.426, 23.058], [8.79, 0.675, 24.163], [2.917, 0.261, 16.283], [4.686, 6.127, 17.122], [1.202, 7.96, 18.875], [9.187, 6.19, 15.279], [5.518, 8.19, 14.634], [5.332, 9.607, 17.133], [8.925, 4.592, 14.237], [7.606, 6.8, 15.289], [0.862, 4.048, 19.008], [6.982, 0.866, 14.291], [9.693, 5.517, 16.81], [8.887, 9.338, 20.776], [3.137, 7.025, 17.17], [7.813, 2.421, 14.409], [6.305, 0.552, 17.034], [6.227, 4.45, 16.176], [0.741, 0.999, 14.79], [0.056, 7.086, 14.624], [9.955, 2.817, 16.128], [9.244, 7.796, 18.78]]}, "structure_after_r2SCAN": {"cell_angstrom": [10.5, 10.5, 30.0], "elements": "Si O O O O O O O O O Si O Si O O Si Si Si O O O O Si O O O O O Si O O Si O O O Si Si O O O O O O O O Si O Si O O Si Si Si O Si Si Si Si O O Si O O Si O O O Si O O Si O O O Hf Hf Hf O O Hf Hf O O O O Hf O O O Hf O O Hf O O O Hf O O Hf Hf Hf O Hf O O O O Hf O Hf O O O Hf Hf O O O O Hf O Hf O Hf O O O O Hf O O O O O O O Hf O O O O Hf Hf Ra O O Ge Ra O O O O Ge O O Ge O Ge Ra O O Ra O", "tags": "10111111100010110000100100100100111111000100100010111111100011001100011121121111111122221112121212122121122122222111212221212212122211211121122211111111111111111111", "positions_angstrom": [[7.852, 3.394, 13.386], [1.604, 3.578, 8.823], [9.04, 1.654, 9.727], [10.257, 3.567, 10.808], [7.424, 5.612, 12.054], [8.192, 9.819, 10.191], [7.453, 0.02, 12.797], [5.395, 4.821, 10.756], [5.694, 9.832, 10.886], [5.848, 6.997, 9.186], [1.526, 3.075, 7.29], [8.261, 9.441, 5.559], [9.434, 2.237, 11.159], [1.726, 1.472, 7.225], [9.682, 7.1, 12.12], [0.28, 7.668, 13.172], [8.939, 3.014, 6.205], [4.393, 4.19, 7.232], [9.164, 0.213, 7.682], [5.529, 4.785, 6.174], [3.898, 1.131, 10.549], [5.599, 0.946, 6.388], [9.341, 0.075, 6.064], [0.252, 9.296, 13.276], [7.541, 5.536, 7.743], [2.897, 3.779, 6.626], [4.8, 5.903, 13.087], [0.413, 10.182, 5.802], [8.28, 0.438, 9.002], [1.742, 7.217, 12.58], [4.138, 5.215, 8.465], [7.196, 8.347, 6.191], [1.463, 5.378, 10.728], [7.27, 8.112, 11.947], [1.36, 0.366, 10.165], [0.617, 0.406, 13.214], [1.74, 9.36, 9.632], [6.286, 3.809, 13.284], [1.435, 9.415, 8.042], [3.192, 10.084, 6.154], [8.231, 4.339, 5.502], [10.161, 1.175, 12.137], [5.116, 2.912, 7.928], [6.744, 0.899, 8.717], [8.413, 6.792, 9.906], [7.1, 5.345, 6.184], [7.702, 2.66, 7.229], [7.386, 6.855, 8.687], [3.23, 9.193, 10.266], [7.171, 6.848, 5.503], [1.264, 3.851, 10.367], [4.733, 5.931, 9.775], [2.392, 1.218, 11.153], [8.159, 2.798, 11.945], [4.44, 10.211, 9.985], [8.224, 6.877, 11.512], [7.179, 9.634, 11.458], [1.708, 10.411, 6.786], [7.702, 8.119, 7.721], [9.097, 1.572, 5.413], [5.871, 5.088, 12.315], [5.315, 0.511, 14.672], [4.488, 10.1, 8.383], [6.295, 1.896, 7.526], [1.136, 7.952, 10.161], [2.161, 0.558, 12.622], [5.653, 8.899, 6.209], [4.717, 10.113, 6.774], [10.487, 3.394, 6.716], [2.137, 2.81, 11.246], [2.026, 6.846, 11.009], [3.573, 6.742, 10.548], [3.959, 5.588, 24.292], [0.464, 0.325, 18.585], [4.385, 5.563, 19.002], [5.398, 9.091, 22.766], [9.497, 2.017, 19.106], [2.938, 9.05, 20.358], [3.073, 7.436, 18.421], [7.026, 0.304, 20.204], [1.766, 7.377, 20.171], [7.359, -0.002, 16.047], [5.651, 2.007, 20.535], [5.759, 5.562, 20.646], [1.517, 5.59, 24.241], [0.147, 2.09, 22.76], [9.21, 9.09, 24.292], [4.283, 0.341, 22.474], [0.406, 5.675, 20.442], [4.324, 2.151, 18.942], [8.257, 5.456, 19.909], [9.532, 7.34, 22.478], [4.463, 9.07, 18.926], [4.284, 7.339, 22.479], [2.519, 7.669, 15.528], [9.533, 3.841, 22.476], [9.568, 9.139, 19.131], [1.517, 2.09, 24.234], [5.631, 7.301, 18.786], [8.063, 3.838, 23.869], [5.4, 2.09, 22.771], [7.095, 3.78, 20.106], [9.21, 5.589, 24.292], [7.125, 7.223, 20.128], [2.924, 5.659, 20.365], [4.283, 3.838, 22.478], [1.559, 0.337, 22.279], [5.589, 3.92, 18.74], [0.148, 5.59, 22.766], [1.517, 9.093, 24.239], [2.811, 3.837, 23.867], [6.768, 2.092, 24.248], [6.811, 3.835, 22.285], [4.807, 1.896, 16.911], [1.687, 3.844, 20.1], [-0.62, 5.856, 18.508], [6.811, 0.345, 22.285], [0.396, 2.064, 20.634], [6.81, 7.339, 22.284], [3.958, 9.089, 24.29], [2.811, 0.338, 23.864], [8.205, 2.067, 20.626], [5.397, 5.588, 22.768], [3.231, 0.356, 18.663], [2.812, 7.338, 23.868], [6.768, 9.093, 24.239], [5.648, 9.169, 20.608], [1.561, 3.841, 22.28], [0.4, 9.138, 20.667], [8.062, 7.339, 23.868], [9.211, 2.088, 24.289], [9.532, 0.339, 22.474], [1.292, 5.61, 17.29], [5.816, 0.212, 18.548], [3.958, 2.087, 24.293], [2.868, 2.106, 20.435], [8.451, 0.294, 18.718], [1.823, 0.36, 20.18], [6.768, 5.591, 24.241], [3.107, 3.792, 18.639], [8.087, 3.219, 18.345], [1.56, 7.339, 22.284], [0.148, 9.09, 22.764], [8.063, 0.339, 23.869], [1.919, -0.454, 16.397], [4.181, 5.671, 16.87], [0.454, 7.657, 18.604], [8.846, 6.082, 15.009], [4.987, 7.992, 14.371], [4.598, 9.377, 16.789], [8.9, 4.457, 14.077], [7.299, 6.726, 14.902], [0.201, 3.686, 18.643], [7.057, 0.625, 14.412], [9.163, 5.391, 16.598], [8.159, 9.037, 20.542], [2.651, 6.569, 16.828], [7.866, 2.192, 14.509], [5.61, 0.33, 16.62], [6.332, 4.17, 16.248], [0.525, 1.044, 14.665], [-0.159, 6.956, 14.58], [11.013, 3.543, 15.847], [8.495, 7.492, 18.548]]}, "run_times": ["melt and quench of 2 cells with the learned potential PET-MAD, 64 runs (164 atoms): 2,034 to 4,594 s each on 4 vCPUs (AMD EPYC, Intel Xeon).", "r²SCAN relaxation, 128 runs (164 atoms): 271 to 3,019 s each on 16 vCPUs (AMD EPYC, Intel Xeon).", "HSE06 single point, 4 runs (164 atoms): 438 to 837 s each on 16 vCPUs (AMD EPYC, Intel Xeon)."]}